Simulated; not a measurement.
{"series": "Ions by the loss of F from SiF₄₋ₙIₙ, in the gas", "what_changes": "the number of F ligands that I replaces, n", "about": "These values are gathered from the members' own records, and the series may have further members that aren't given here. A pair of members is compared in the methods that have both. The methods disagree on it if two put it in opposite orders, each by more than any stated margin, and it's otherwise too close to tell if one is within that margin. Signs are counted likewise. A percentage is null where the mean size is within the margin. Agreement between methods doesn't show that they're right.", "quantities": [{"quantity": "the threshold at 0 K of dissociative attachment, with the electron on what is lost, in eV", "methods_and_checks": ["A threshold is the least energy that an electron has to bring for the parts at rest, with no barrier or resonance calculated, and a negative one means that the step gives out energy. Single points in PySCF, in a triple-zeta basis with diffuse functions (quadruple zeta for CCSD(T)), on ωB97X-D3(BJ) structures, with a shared spin–orbit shift and, unless the value is vertical, zero-point energy. A member may never have been made. Each ion has the lowest form that any start reached. Other isomers weren't searched for, and may lie lower. Thresholds of attachment aren't checked against measurements."], "members": [{"member": "e⁻ + SiF4 → SiF3 + F⁻", "ωB97M-V": 3.68, "PBE0-D3(BJ)": 3.52, "r²SCAN-D4": 3.56, "B2GP-PLYP-D3(BJ)": 3.59, "CCSD(T)": 3.75}, {"member": "e⁻ + SiF3I → SiF2I + F⁻", "ωB97M-V": 3.4, "PBE0-D3(BJ)": 3.24, "r²SCAN-D4": 3.27, "B2GP-PLYP-D3(BJ)": 3.3, "CCSD(T)": 3.45}, {"member": "e⁻ + SiF2I2 → SiFI2 + F⁻", "ωB97M-V": 3.14, "PBE0-D3(BJ)": 2.95, "r²SCAN-D4": 2.99, "B2GP-PLYP-D3(BJ)": 3.01, "CCSD(T)": 3.15}, {"member": "e⁻ + SiFI3 → SiI3 + F⁻", "ωB97M-V": 2.85, "PBE0-D3(BJ)": 2.65, "r²SCAN-D4": 2.69, "B2GP-PLYP-D3(BJ)": 2.69, "CCSD(T)": 2.82}], "agreement": {"margin": 0.05, "all methods": {"on_each_member's_sign": {"agree": 4, "disagree": 0}, "on_each_pair's_order": {"agree": 6, "disagree": 0}}, "PBE0-D3(BJ) against ωB97M-V": {"on_each_member's_sign": {"agree": 4, "disagree": 0}, "on_each_pair's_order": {"agree": 6, "disagree": 0}, "mean_difference": -0.177, "mean_absolute_difference_as_percent_of_the_mean_size": 5.4, "mean_absolute_difference_in_changes_between_members_as_percent_of_their_mean_size": 5.5}, "r²SCAN-D4 against ωB97M-V": {"on_each_member's_sign": {"agree": 4, "disagree": 0}, "on_each_pair's_order": {"agree": 6, "disagree": 0}, "mean_difference": -0.14, "mean_absolute_difference_as_percent_of_the_mean_size": 4.3, "mean_absolute_difference_in_changes_between_members_as_percent_of_their_mean_size": 5.1}, "B2GP-PLYP-D3(BJ) against ωB97M-V": {"on_each_member's_sign": {"agree": 4, "disagree": 0}, "on_each_pair's_order": {"agree": 6, "disagree": 0}, "mean_difference": -0.12, "mean_absolute_difference_as_percent_of_the_mean_size": 3.7, "mean_absolute_difference_in_changes_between_members_as_percent_of_their_mean_size": 8.7}, "CCSD(T) against ωB97M-V": {"on_each_member's_sign": {"agree": 4, "disagree": 0}, "on_each_pair's_order": {"agree": 6, "disagree": 0}, "mean_difference": 0.025, "mean_absolute_difference_as_percent_of_the_mean_size": 1.2, "mean_absolute_difference_in_changes_between_members_as_percent_of_their_mean_size": 12.4}}}, {"quantity": "the threshold at 0 K of dissociative ionisation, in eV", "methods_and_checks": ["A threshold is the least energy that an electron has to bring for the parts at rest, with no barrier or resonance calculated, and a negative one means that the step gives out energy. Single points in PySCF, in a triple-zeta basis with diffuse functions (quadruple zeta for CCSD(T)), on ωB97X-D3(BJ) structures, with a shared spin–orbit shift and, unless the value is vertical, zero-point energy. A member may never have been made. Each ion has the lowest form that any start reached. Other isomers weren't searched for, and may lie lower. The check that follows covers only the members that are marked as within it. On 16 measured thresholds of dissociative ionisation (of halomethanes, three hydrides and three carbonyls), ωB97M-V is off by a mean of 0.25 eV (2.1%), which passes the limit of 3% that was set beforehand, as do its trends."], "members": [{"member": "e⁻ + SiF4 → SiF3⁺ + F + 2 e⁻", "ωB97M-V": 16.02, "PBE0-D3(BJ)": 15.98, "r²SCAN-D4": 16.09, "B2GP-PLYP-D3(BJ)": 16.06, "CCSD(T)": 16.17}, {"member": "e⁻ + SiF3I → SiF2I⁺ + F + 2 e⁻", "ωB97M-V": 14.79, "PBE0-D3(BJ)": 14.68, "r²SCAN-D4": 14.81, "B2GP-PLYP-D3(BJ)": 14.75, "CCSD(T)": 14.87}, {"member": "e⁻ + SiF2I2 → SiFI2⁺ + F + 2 e⁻", "ωB97M-V": 13.99, "PBE0-D3(BJ)": 13.82, "r²SCAN-D4": 13.94, "B2GP-PLYP-D3(BJ)": 13.87, "CCSD(T)": 14.01}, {"member": "e⁻ + SiFI3 → SiI3⁺ + F + 2 e⁻", "ωB97M-V": 13.4, "PBE0-D3(BJ)": 13.17, "r²SCAN-D4": 13.28, "B2GP-PLYP-D3(BJ)": 13.22, "CCSD(T)": 13.36}], "agreement": {"margin": 0.05, "all methods": {"on_each_member's_sign": {"agree": 4, "disagree": 0}, "on_each_pair's_order": {"agree": 6, "disagree": 0}}, "PBE0-D3(BJ) against ωB97M-V": {"on_each_member's_sign": {"agree": 4, "disagree": 0}, "on_each_pair's_order": {"agree": 6, "disagree": 0}, "mean_difference": -0.137, "mean_absolute_difference_as_percent_of_the_mean_size": 0.9, "mean_absolute_difference_in_changes_between_members_as_percent_of_their_mean_size": 7.3}, "r²SCAN-D4 against ωB97M-V": {"on_each_member's_sign": {"agree": 4, "disagree": 0}, "on_each_pair's_order": {"agree": 6, "disagree": 0}, "mean_difference": -0.02, "mean_absolute_difference_as_percent_of_the_mean_size": 0.4, "mean_absolute_difference_in_changes_between_members_as_percent_of_their_mean_size": 7.4}, "B2GP-PLYP-D3(BJ) against ωB97M-V": {"on_each_member's_sign": {"agree": 4, "disagree": 0}, "on_each_pair's_order": {"agree": 6, "disagree": 0}, "mean_difference": -0.075, "mean_absolute_difference_as_percent_of_the_mean_size": 0.7, "mean_absolute_difference_in_changes_between_members_as_percent_of_their_mean_size": 8.5}, "CCSD(T) against ωB97M-V": {"on_each_member's_sign": {"agree": 4, "disagree": 0}, "on_each_pair's_order": {"agree": 6, "disagree": 0}, "mean_difference": 0.0525, "mean_absolute_difference_as_percent_of_the_mean_size": 0.5, "mean_absolute_difference_in_changes_between_members_as_percent_of_their_mean_size": 7.3}}}, {"quantity": "the threshold at 0 K of dissociative attachment, with the electron on what remains, in eV", "methods_and_checks": ["A threshold is the least energy that an electron has to bring for the parts at rest, with no barrier or resonance calculated, and a negative one means that the step gives out energy. Single points in PySCF, in a triple-zeta basis with diffuse functions (quadruple zeta for CCSD(T)), on ωB97X-D3(BJ) structures, with a shared spin–orbit shift and, unless the value is vertical, zero-point energy. A member may never have been made. Each ion has the lowest form that any start reached. Other isomers weren't searched for, and may lie lower. Thresholds of attachment aren't checked against measurements."], "members": [{"member": "e⁻ + SiF4 → SiF3⁻ + F", "ωB97M-V": 4.47, "PBE0-D3(BJ)": 4.45, "r²SCAN-D4": 4.68, "B2GP-PLYP-D3(BJ)": 4.64, "CCSD(T)": 4.71}, {"member": "e⁻ + SiF3I → SiF2I⁻ + F", "ωB97M-V": 3.73, "PBE0-D3(BJ)": 3.69, "r²SCAN-D4": 3.89, "B2GP-PLYP-D3(BJ)": 3.86, "CCSD(T)": 3.92}, {"member": "e⁻ + SiF2I2 → SiFI2⁻ + F", "ωB97M-V": 3.24, "PBE0-D3(BJ)": 3.18, "r²SCAN-D4": 3.37, "B2GP-PLYP-D3(BJ)": 3.34, "CCSD(T)": 3.38}, {"member": "e⁻ + SiFI3 → SiI3⁻ + F", "ωB97M-V": 2.83, "PBE0-D3(BJ)": 2.75, "r²SCAN-D4": 2.93, "B2GP-PLYP-D3(BJ)": 2.89, "CCSD(T)": 2.91}], "agreement": {"margin": 0.05, "all methods": {"on_each_member's_sign": {"agree": 4, "disagree": 0}, "on_each_pair's_order": {"agree": 6, "disagree": 0}}, "PBE0-D3(BJ) against ωB97M-V": {"on_each_member's_sign": {"agree": 4, "disagree": 0}, "on_each_pair's_order": {"agree": 6, "disagree": 0}, "mean_difference": -0.05, "mean_absolute_difference_as_percent_of_the_mean_size": 1.4, "mean_absolute_difference_in_changes_between_members_as_percent_of_their_mean_size": 3.7}, "r²SCAN-D4 against ωB97M-V": {"on_each_member's_sign": {"agree": 4, "disagree": 0}, "on_each_pair's_order": {"agree": 6, "disagree": 0}, "mean_difference": 0.15, "mean_absolute_difference_as_percent_of_the_mean_size": 4.2, "mean_absolute_difference_in_changes_between_members_as_percent_of_their_mean_size": 6.7}, "B2GP-PLYP-D3(BJ) against ωB97M-V": {"on_each_member's_sign": {"agree": 4, "disagree": 0}, "on_each_pair's_order": {"agree": 6, "disagree": 0}, "mean_difference": 0.115, "mean_absolute_difference_as_percent_of_the_mean_size": 3.2, "mean_absolute_difference_in_changes_between_members_as_percent_of_their_mean_size": 6.7}, "CCSD(T) against ωB97M-V": {"on_each_member's_sign": {"agree": 4, "disagree": 0}, "on_each_pair's_order": {"agree": 6, "disagree": 0}, "mean_difference": 0.162, "mean_absolute_difference_as_percent_of_the_mean_size": 4.6, "mean_absolute_difference_in_changes_between_members_as_percent_of_their_mean_size": 9.8}}}]}